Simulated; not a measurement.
{"material": "monolayer PdSe₂ on Fe(110)", "family": "contacts to monolayer semiconductors", "design": {"channel": "PdSe2", "contact": "Fe", "face": null}, "method": "r²SCAN+rVV10 with PAW at 420 eV and 0.1 eV of Gaussian smearing relaxes one sheet on a slab at least 6.5 Å thick, from a structure that the learned potential PET-MAD has chosen and relaxed. A metal's values are the mean of two thicknesses. The free sheet's band edges are HSE06's, with spin–orbit shifts from r²SCAN in VASP.", "check_against_measurements": {"summary": "Against published spectra of 18 monolayers on clean conductors (such as those of Bruix et al.), hole barriers were 0.20 eV off (root mean square, and 0.64 at worst), and the change from one channel to another 0.13 eV off, while three monolayer transistors' electron barriers (Xing et al. and Liu et al.) were 0.16 to 0.63 eV under the calculated ones. The change from one contact to another is much less sure: in those spectra it was 0.23 eV off, no better than predicting no change (0.20), and in devices, mostly of thicker flakes that were calculated as one sheet, it was 0.34 eV off against 0.42, a gain that rests on one laboratory's series, with only 5 of 14 large calculated changes measured at half their size or more. One more measured contact gave no result, as its relaxation didn't settle. A later comparison, with one spectrum each of MoSSe, WSSe, PtTe₂, phosphorene, arsenene and PbI₂ (such as that of Sakano et al.), was worse: their hole barriers were 0.38 eV off (0.73 for phosphorene), and a change of channel 0.41 eV, against 0.73 for predicting none. Beyond those, only the dichalcogenides of Mo and W, PtSe₂, InSe and GaSe were compared. The other properties, the metallic compounds and most of the other contacts weren't.", "properties": {"electron barrier": {"bar": "missed, with an error of 0.23 eV in a change of contact in spectra, against 0.20 for predicting no change, though it met the bar in devices and, over all the spectra, for a change of channel", "least_change_taken_as_resolved": "0.45 eV"}, "hole barrier": {"bar": "missed, with an error of 0.23 eV in a change of contact in spectra, against 0.20 for predicting no change, though it met the bar in devices and, over all the spectra, for a change of channel", "least_change_taken_as_resolved": "0.45 eV"}}, "failed": {"a barrier's change between two contacts, against spectra": "an error in a change of 0.23 eV, against a bar of 0.40 and 0.20 for predicting no change, though it beat that against devices"}}, "no_result": "The atoms were still rearranging after 58 steps of relaxation.", "run_times": ["starting structure from the learned potential PET-MAD, 2 runs (72 to 84 atoms): 71 to 113 s each on 16 vCPUs (AMD EPYC, Intel Xeon).", "r²SCAN+rVV10 relaxation in our DFT code, 6 runs (72 to 84 atoms): 2,271 to 5,676 s each on 60 vCPUs (AMD EPYC, Intel Xeon)."]}